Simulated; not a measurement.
{"formula": "GdAlO3", "space_group": "Pnma", "property": "electric field gradients and quadrupole couplings", "method": {"name": "r²SCAN", "program": "dft", "known_error": "In our tests on 74 crystals, none a known magnet or with a U, 83 quadrupole couplings lay typically 10% from the measured ones, but small ones can be far off, and in four salts with nearly degenerate d orbitals Fe's Mössbauer splittings were mostly 1.6 to 3 times too large."}, "notes": ["The gradients are for atoms at rest. Vzz is the tensor's principal value of largest size. A coupling is the size of eQVzz/h, for the isotope's tabulated quadrupole moment Q (Stone, IAEA, INDC(NDS)-0833, 2021). A site's number counts its element's sites in the structure's order.", "Spin–orbit coupling is left out, which can move the gradients at and beside Gd. In our tests it moved some heavy elements' by next to nothing, and Bi's in Bi₂Se₃ by over half.", "The gradient at Gd is less sure than the known error says: in our tests on three metals, Gd's was 0.4 to 1.6 times the measured one.", "The gradients are those of the magnetic state, whose order, uneven filling of the orbitals or slight distortion can give a site a gradient or an asymmetry that the structure's symmetry forbids. Where it makes a site's atoms differ, the largest is given. An NQR line leaves out the hyperfine field of that order, which would split it.", "The remaining notes are on the crystal's structure and ground state.", "The gap in r²SCAN is typically 20 to 30% too narrow, by our tests.", "r²SCAN can choose the wrong magnetic order, or give one to a crystal that really has none."], "caution": "Some of these results are doubtful; see the notes after them.", "structure": {"cell": {"a": 5.307, "b": 7.444, "c": 5.247}, "sites": [["Gd", "4c", 0.0397, 0.25, 0.491], ["Al", "4a", 0, 0, 0], ["O", "4c", 0.4849, 0.25, 0.5742], ["O", "8d", 0.2147, 0.5394, 0.7152]], "relaxed_in": "r²SCAN", "starting_structure": "a measured one from the Crystallography Open Database"}, "values": {"sites": {"Gd": {"Vzz_1e21_V_per_m2": -13.3, "asymmetry": 0.42, "isotope": "155Gd", "quadrupole_coupling_size_MHz": 409, "highest_NQR_line_MHz": 210}, "Al": {"Vzz_1e21_V_per_m2": 0.166, "asymmetry": 0.95, "Vzz_axis": "towards a neighbouring O", "isotope": "27Al", "quadrupole_coupling_size_MHz": 0.59, "highest_NQR_line_MHz": 0.157}, "O1": {"Vzz_1e21_V_per_m2": 2.54, "asymmetry": 0.55, "isotope": "17O", "quadrupole_coupling_size_MHz": 1.57, "highest_NQR_line_MHz": 0.448}, "O2": {"Vzz_1e21_V_per_m2": 2.4, "asymmetry": 0.95, "isotope": "17O", "quadrupole_coupling_size_MHz": 1.48, "highest_NQR_line_MHz": 0.395}}}, "ground_state": {"method": "r²SCAN", "program": "dft", "energy_above_hull_meV_per_atom": 0, "magnetic_order": "antiferromagnetic"}, "notes_on_the_results": {"notes": ["By Löwdin's projections, Al's p orbital along the axis of Vzz holds 0.45 electrons, and the two across it 0.45 each on average. These counts move charge from anions to cations, so they compare only between sites with like neighbours, and to about 0.03 electron. So small an imbalance says little about the gradient.", "Where the asymmetry is near 1, Vzz's sign and axis say little."]}, "run_times": {"this_property": ["r²SCAN single point with electric field gradients (20 atoms, 200 k-points, spin-polarised): 18 s on 16 vCPUs (AMD EPYC).", "r²SCAN single point (20 atoms, 200 k-points, spin-polarised): 46 s on 16 vCPUs (Intel Xeon).", "Together these used 17 vCPU-minutes."]}}